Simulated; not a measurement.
{"title": "AlCH₃(g) + H* → AlH(CH₃)*, at a surface C atom at a step's edge on H-covered 4H-SiC(0001) with bilayer steps", "sort": "insertion in a surface bond", "process": "epitaxy on 4H-SiC from the vapour, or its doping, pretreatment or contamination", "equation": "AlCH₃(g) + H* → AlH(CH₃)*", "surface": "H-covered 4H-SiC(0001) with bilayer steps: the face that ends in Si, with a strip of the top bilayer, four zigzag chains wide, that runs along ⟨11-20⟩ and repeats every eight. The slab is two atomic layers thinner between the strips. The site is at the edge that ends in atoms with one dangling bond each. At the other edge, a top atom of Si is bonded to the lower terrace, and one of C bears two H. The terraces are far narrower than an off-axis wafer's, and only one of the polytype's two sorts of bilayer is on top. Each dangling bond bears H. The site is a surface C atom at a step's edge. In the equation, * marks a group on the surface.", "molecules": ["monomethylaluminium"], "series": [{"series": "insertion in a surface bond, as the face changes (reaction: AlCH₃(g) + H* → AlH(CH₃)*; crystal: 4H-SiC; cover of the other sites: H)", "what_changes": "the face", "here": "(0001) with bilayer steps, at a surface C atom at a step's edge"}, {"series": "insertion in a surface bond, as the reaction changes (crystal: 4H-SiC; face: (0001) with bilayer steps; cover of the other sites: H; at a surface C atom at a step's edge)", "what_changes": "the reaction", "here": "AlCH₃(g) + H* → AlH(CH₃)*"}], "method": {"slab": "The slab has 6 atomic layers, and was built at the bulk's r²SCAN+rVV10 lattice constants. Its lowest two layers are held, as is the underside's ending of H. The top's reconstruction and cover were chosen, and weren't tested against others. For this record DFT relaxed all but the 96 held atoms of the slab's 224 (Si₈₀C₈₀H₆₄), in a periodic cell of 12.30 by 21.30 Å at 90° (2.62 nm²) that is 25 Å high.", "dft": "Plane-wave PAW DFT in our DFT code, with a cutoff of 510 eV (around which the plane waves fade out), the single k-point (0.25, 0.25), Gaussian smearing of 0.02 eV and a dipole correction. Each gas is one molecule in a box, at the same cutoff. Structures were converged on r²SCAN+rVV10's own forces, to 0.03 eV/Å unless a doubt says otherwise, by our optimiser, in which a learned potential only chooses the next point. Each energy is then a single point with a search for lower electronic states, magnetic ones included. The values in HSE06-D3(BJ), rev-vdW-DF2, RPBE and ωB97M-V are such single points on r²SCAN+rVV10's structures, and not those methods' own minima or saddles. RPBE has no dispersion term, so can put a state that dispersion binds, as it does a large adsorbed molecule, far too high.", "search": "Paths were searched with the potential PET-MAD (PET-MAD-S 1.6, learned from r²SCAN without spin), with D3(BJ) added. From 1 choice of reacting atoms it relaxed 330 poses with the bonds half made, tried to climb from 48 of them to saddles, and drove the bonds from 30 other starts, and found 60 paths, repeats included. 5 of the lowest paths were then tried in DFT. The record gives one that runs downhill from the gas if there is one, and otherwise the lowest, preferring those without side reactions. Each saddle has a negative curvature in DFT, and was followed down on both sides. A lower path, or another reaction altogether, may exist. Any barrier between the gas and the path's start wasn't searched for in DFT.", "clusters": "A value “on a cluster” is the slab's in ωB97M-V, plus the named method's less ωB97M-V's on C6H21AlSi4, which is cut from each structure around the reacting atoms, with H on its 12 cut bonds. A gas is its own cluster. Those runs are our DFT code's, all-electron and scalar-relativistic, with the functionals in x2c-TZVPPall with added diffuse functions, and with no counterpoise correction. CCSD(T) is on restricted Hartree–Fock orbitals, with a frozen core and frozen natural orbitals, in x2c-TZVPPall, and MP2 adds the step to x2c-QZVPPall with diffuse functions, without extrapolating. Whatever the cluster leaves out, such as most of a molecule's binding by dispersion, stays the hybrid's. As a test of the cut, the change from r²SCAN+rVV10 to ωB97M-V in the barrier differs by 0.01 eV between cluster and slab, or 1% of that value.", "zero_point_terms": "They are harmonic, from the vibrations of 12 atoms at and around the reacting bonds, with all the others held. Each is for r²SCAN+rVV10's own states, and needn't suit a method whose value is between others.", "warnings": "The optimiser's points go through the program's interface for dynamics, which can warn of a trajectory's energy whenever the search jumps to an unrelated structure. A real change of electronic state at a given structure shows against its single point, and is then listed as a doubt."}, "known_errors": ["This sort of step hasn't been checked against measurements. Where 17 of our saddles' energies from the gas were set against experiments, mostly for small molecules on silicon and metals, r²SCAN+rVV10 was off by 0.38 eV on average (70% of their mean size), and too low in 16. On the same structures the error was 0.30 eV (55%) in rev-vdW-DF2, 0.28 eV (51%) in RPBE.", "In 94 random steps of this kind, a second search with two to four times the tries found a path more than 0.1 eV lower, or one with no barrier, in 6, where barriers averaged 1.0 eV. Six slower ones hadn't ended, and neither search can find a mechanism that wasn't among its routes.", "On our structures, mostly of non-metals, VASP's single points repeated 133 of r²SCAN+rVV10's barriers to 0.008 eV on average (1% of their mean size), and 159 reaction energies to 0.012 eV (1%). A finer k-mesh moved such values by under 0.01 eV on average (under 1%), and by 0.17 eV at most.", "Energies are electronic ones, extrapolated to no smearing, with no zero-point, thermal or entropy terms and no spin–orbit coupling. They hold for this slab and coverage, and the slab's size wasn't varied for this case."], "doubts": ["Some of these results are doubtful; see the notes after them."], "reacting_bonds": {"site_and_mechanism": "the Al atom enters the C–H bond", "bonds_to_form": ["Al225–C30", "Al225–H223"], "bonds_to_break": ["C30–H223"]}, "outcome": "One saddle was found on the path.", "values": [{"quantity": "barrier", "definition": "The energy of the saddle less that of the path's start.", "eV": {"r²SCAN+rVV10": 1.16, "CCSD(T) on a cluster": 1.59, "HSE06-D3(BJ)": 1.37, "rev-vdW-DF2": 1.21, "RPBE": 1.23, "ωB97M-V": 1.66}, "agreement": "The slab's 4 methods with dispersion span 0.50 eV, or 43% of r²SCAN+rVV10's value.", "zero_point_term_to_add_eV": {"r²SCAN+rVV10": -0.13}}, {"quantity": "saddle's energy from the gas", "definition": "The energy of the saddle less that of the reactants apart. It's negative where the saddle lies below the gas's level.", "eV": {"r²SCAN+rVV10": 0.84, "CCSD(T) on a cluster": 1.36, "HSE06-D3(BJ)": 0.89, "rev-vdW-DF2": 0.93, "RPBE": 1.26, "ωB97M-V": 1.38}, "agreement": "The slab's 4 methods with dispersion agree on the sign, and span 0.54 eV, or 64% of r²SCAN+rVV10's value. RPBE, without dispersion, has the same sign as r²SCAN+rVV10.", "zero_point_term_to_add_eV": {"r²SCAN+rVV10": -0.11}}, {"quantity": "reverse barrier", "definition": "The energy of the saddle less that of the path's end.", "eV": {"r²SCAN+rVV10": 2.3, "CCSD(T) on a cluster": 2.63, "HSE06-D3(BJ)": 2.37, "rev-vdW-DF2": 2.11, "RPBE": 1.93, "ωB97M-V": 2.65}, "agreement": "The slab's 4 methods with dispersion span 0.54 eV, or 23% of r²SCAN+rVV10's value.", "zero_point_term_to_add_eV": {"r²SCAN+rVV10": -0.11}}, {"quantity": "largest rise", "definition": "Each method's own largest rise from one state to a later one, between the reactants and the products, among the states that it calculated. In r²SCAN+rVV10 it's from the path's start to the saddle.", "eV": {"r²SCAN+rVV10": 1.16, "CCSD(T) on a cluster": 1.59, "HSE06-D3(BJ)": 1.37, "rev-vdW-DF2": 1.21, "RPBE": 1.26, "ωB97M-V": 1.66}, "agreement": "The slab's 4 methods with dispersion span 0.50 eV, or 43% of r²SCAN+rVV10's value.", "zero_point_term_to_add_eV": {"r²SCAN+rVV10": -0.13}}, {"quantity": "adsorption energy", "definition": "The energy of the path's start less that of the reactants apart. It's negative where the gas binds, before it reacts. Only places near the reacting sites were searched.", "eV": {"r²SCAN+rVV10": -0.32, "CCSD(T) on a cluster": -0.23, "HSE06-D3(BJ)": -0.48, "rev-vdW-DF2": -0.28, "RPBE": 0.04, "ωB97M-V": -0.28}, "agreement": "The slab's 4 methods with dispersion agree on the sign, and span 0.20 eV, or 62% of r²SCAN+rVV10's value. RPBE, without dispersion, has the opposite sign to r²SCAN+rVV10.", "zero_point_term_to_add_eV": {"r²SCAN+rVV10": 0.03}}, {"quantity": "reaction energy", "definition": "The energy of the path's end less that of the reactants apart. It's negative where the step releases energy. The product is the minimum in which this path ends, and may not be the lowest.", "eV": {"r²SCAN+rVV10": -1.46, "CCSD(T) on a cluster": -1.27, "HSE06-D3(BJ)": -1.47, "rev-vdW-DF2": -1.18, "RPBE": -0.66, "ωB97M-V": -1.27}, "agreement": "The slab's 4 methods with dispersion agree on the sign, and span 0.29 eV, or 20% of r²SCAN+rVV10's value. RPBE, without dispersion, has the same sign as r²SCAN+rVV10.", "zero_point_term_to_add_eV": {"r²SCAN+rVV10": 0.0}}, {"quantity": "reaction energy to the lowest product found", "definition": "The same equation's energy, to the lowest product of this equation alone that DFT met in its search for paths, relaxed again. This case's series take this value. In it C30 is bonded to Si15, Si46, Si14 and Al225; H223 is bonded to Al225; Al225 is bonded to H223, C226, C30 and Si14.", "eV": {"r²SCAN+rVV10": -1.9, "HSE06-D3(BJ)": -1.91, "rev-vdW-DF2": -1.59, "RPBE": -1.02, "ωB97M-V": -1.69}, "agreement": "The slab's 4 methods with dispersion agree on the sign, and span 0.32 eV, or 17% of r²SCAN+rVV10's value. RPBE, without dispersion, has the same sign as r²SCAN+rVV10."}], "rate_constants": {"about": "log₁₀ of rates in s⁻¹ over one saddle at one site, by harmonic transition-state theory. Each takes its method's energies, and r²SCAN+rVV10's quantum vibrations of the atoms that the zero-point terms cover, with those under 50 cm⁻¹ raised to that. The spread is that of the methods with dispersion. It isn't the whole error, since tunnelling, other paths, anharmonic motion and the other atoms' entropy are left out. None is given where a barrier is too low for the theory, or from a molecule that the method binds by under 3kT. They haven't been checked against measurements, and aren't rates of growth or etching.", "tables": [{"of": "From the gas over the saddle. It's for a free site and an ideal gas at 1 Torr, and holds while adsorbed molecules mostly desorb again. None is given where they would mostly fill the site.", "rates": [{"celsius": 1100, "log10_per_second": {"r²SCAN+rVV10": 0.3, "CCSD(T) on a cluster": -1.6, "HSE06-D3(BJ)": 0.1, "rev-vdW-DF2": 0.0, "RPBE": -1.3, "ωB97M-V": -1.7}, "spread_in_decades": 2.0}, {"celsius": 1350, "log10_per_second": {"r²SCAN+rVV10": 0.8, "CCSD(T) on a cluster": -0.8, "HSE06-D3(BJ)": 0.7, "rev-vdW-DF2": 0.6, "RPBE": -0.5, "ωB97M-V": -0.8}, "spread_in_decades": 1.6}, {"celsius": 1600, "log10_per_second": {"r²SCAN+rVV10": 1.3, "CCSD(T) on a cluster": -0.1, "HSE06-D3(BJ)": 1.2, "rev-vdW-DF2": 1.1, "RPBE": 0.2, "ωB97M-V": -0.1}, "spread_in_decades": 1.4}]}, {"of": "From the path's start over the saddle. The molecule can desorb instead, so this doesn't rank gases by how readily they react.", "rates": [{"celsius": 1100, "log10_per_second": {"r²SCAN+rVV10": null, "CCSD(T) on a cluster": null, "HSE06-D3(BJ)": 7.7, "rev-vdW-DF2": null, "RPBE": null, "ωB97M-V": null}}, {"celsius": 1350, "log10_per_second": {"r²SCAN+rVV10": null, "CCSD(T) on a cluster": null, "HSE06-D3(BJ)": 8.4, "rev-vdW-DF2": null, "RPBE": null, "ωB97M-V": null}}]}, {"of": "Backwards from the path's end over the saddle.", "rates": [{"celsius": 1100, "log10_per_second": {"r²SCAN+rVV10": 5.5, "CCSD(T) on a cluster": 4.3, "HSE06-D3(BJ)": 5.3, "rev-vdW-DF2": 6.2, "RPBE": 6.9, "ωB97M-V": 4.3}, "spread_in_decades": 1.9}, {"celsius": 1350, "log10_per_second": {"r²SCAN+rVV10": 6.8, "CCSD(T) on a cluster": 5.8, "HSE06-D3(BJ)": 6.6, "rev-vdW-DF2": 7.4, "RPBE": 8.0, "ωB97M-V": 5.7}, "spread_in_decades": 1.7}, {"celsius": 1600, "log10_per_second": {"r²SCAN+rVV10": 7.7, "CCSD(T) on a cluster": 6.9, "HSE06-D3(BJ)": 7.6, "rev-vdW-DF2": 8.3, "RPBE": 8.8, "ωB97M-V": 6.8}, "spread_in_decades": 1.5}]}]}, "states": {"about": "All of these are r²SCAN+rVV10's, unless a key names another method. An atom's number is its place in the cell, and a bonded neighbour is any atom within about 1.3 times the sum of the covalent radii, which at a saddle can be a mere contact. Energies count from the surface before the step, with any arriving gas far away. An imaginary wavenumber is from DFT's curvature along a direction that the optimiser's model gave, so its size is a lower limit. Stiff vibrations are the harmonic ones above 1300 cm⁻¹, of the atoms around the reacting bonds alone. Bader's charges are left out where their basins were doubtful, and on a slab with covalent bonds between like atoms, where their signs can mislead. Löwdin's are on another scale, and are too positive by the electrons that their orbitals miss, as their mean shows. A slab's gap and edges are those of the whole thin slab at its k-points, surface states and underside included, so they aren't the material's own. Those points omit Γ, so they can overstate even the slab's gap, and serve only to compare states. Where a molecule has no bound empty level, its LUMO is a state of its box. The dipole is the whole cell's, and is positive where its positive end is on top.", "in_order": [{"state": "the surface before the step", "is": "a minimum", "lengths_Å": {"C30–H223": 1.1}, "stiff_vibrations_per_cm": [2171, 2179, 3013], "bonded_neighbours_Å": {"C30": "H223 1.10, Si14 1.87, Si15 1.87, Si46 1.88", "H223": "C30 1.10"}, "loewdin_charges_e": {"C30": -0.95, "H223": 0.21, "mean of all atoms": 0.04}, "gap_eV": {"r²SCAN+rVV10": 3.36, "HSE06-D3(BJ)": 3.98}, "band_edges_from_the_vacuum_eV": {"r²SCAN+rVV10": {"highest_filled": -5.94, "lowest_empty": -2.58}, "HSE06-D3(BJ)": {"highest_filled": -6.33, "lowest_empty": -2.34}}, "dipole_e_Å": -2.38}, {"state": "the arriving gas", "is": "a molecule of AlCH₃", "stiff_vibrations_per_cm": [1417, 1418, 2980, 3055, 3055], "bonded_neighbours_Å": {"Al225": "C226 1.98"}, "loewdin_charges_e": {"Al225": 0.45, "mean of all atoms": 0.03}, "homo_lumo_gap_eV": {"r²SCAN+rVV10": 2.89, "HSE06-D3(BJ)": 3.46}}, {"state": "the path's start", "is": "a minimum", "energy_eV": -0.32, "lengths_Å": {"Al225–C30": 3.62, "Al225–H223": 3.2, "C30–H223": 1.1}, "stiff_vibrations_per_cm": [1428, 1430, 2063, 2087, 2984, 2999, 3058, 3076], "bonded_neighbours_Å": {"C30": "H223 1.10, Si14 1.87, Si15 1.87, Si46 1.87", "H223": "C30 1.10", "Al225": "C226 1.99"}, "loewdin_charges_e": {"C30": -0.95, "H223": 0.22, "Al225": 0.34, "mean of all atoms": 0.04}, "gap_eV": {"r²SCAN+rVV10": 1.97, "HSE06-D3(BJ)": 2.54}, "dipole_e_Å": -2.51}, {"state": "the saddle", "is": "a saddle", "energy_eV": 0.84, "lengths_Å": {"Al225–C30": 2.98, "Al225–H223": 1.77, "C30–H223": 1.65}, "angles_deg": {"H223–C30–Al225": 30, "C30–H223–Al225": 122}, "imaginary_wavenumber_per_cm": 1019, "stiff_vibrations_per_cm": [1346, 1436, 1440, 1762, 1801, 3008, 3089, 3092], "bonded_neighbours_Å": {"C30": "Si15 1.81, Si14 1.81, Si46 1.83", "H223": "Al225 1.77", "Al225": "H223 1.77, H206 1.98, H207 1.99, C226 1.96"}, "loewdin_charges_e": {"C30": -1.02, "H223": 0.04, "Al225": 0.61, "mean of all atoms": 0.04}, "gap_eV": {"r²SCAN+rVV10": 2.17, "HSE06-D3(BJ)": 2.69}, "dipole_e_Å": -2.11, "other_bonds_since_the_reactants": "H206–Al225 and H207–Al225 formed"}, {"state": "the path's end", "is": "a minimum", "energy_eV": -1.46, "lengths_Å": {"Al225–C30": 2.0, "Al225–H223": 1.58, "C30–H223": 3.23}, "stiff_vibrations_per_cm": [1439, 1441, 1945, 2172, 2184, 3005, 3061, 3129], "bonded_neighbours_Å": {"C30": "Si15 1.88, Si14 1.89, Si46 1.90, Al225 2.00", "H223": "Al225 1.58", "Al225": "H223 1.58, C226 1.95, C30 2.00, Si14 3.00, Si15 3.02"}, "loewdin_charges_e": {"C30": -1.04, "H223": -0.2, "Al225": 0.92, "mean of all atoms": 0.04}, "gap_eV": {"r²SCAN+rVV10": 3.32, "HSE06-D3(BJ)": 3.94}, "dipole_e_Å": -2.39, "other_bonds_since_the_reactants": "Si14–Al225 and Si15–Al225 formed"}]}, "structures": {"about": "Positions in Å of the reacting groups and the atoms that hold them, with the vacuum along +z. The slab is periodic in its plane, so two bonded atoms may be printed a cell apart. The minima and saddles are r²SCAN+rVV10's.", "the path's start": "Si14 3.08 8.77 12.73; Si15 6.14 8.77 12.73; C30 4.61 9.64 12.10; Si46 4.61 9.75 10.23; H206 3.11 8.77 14.23; H207 6.11 8.78 14.24; H223 4.61 10.65 12.54; Al225 4.45 10.11 15.69; C226 4.37 8.49 16.84; H227 3.35 8.12 16.94; H228 4.98 7.65 16.49; H229 4.72 8.74 17.85", "the saddle": "Si14 3.12 8.79 12.64; Si15 6.10 8.79 12.64; C30 4.61 9.65 12.08; Si46 4.61 9.77 10.26; H206 3.23 8.86 14.21; H207 5.99 8.87 14.21; H223 4.60 10.66 13.38; Al225 4.60 10.03 15.03; C226 4.58 9.25 16.84; H227 3.59 8.86 17.08; H228 5.30 8.43 16.94; H229 4.83 10.00 17.60", "the path's end": "Si14 3.08 8.75 12.74; Si15 6.14 8.76 12.74; C30 4.61 9.71 12.19; Si46 4.61 9.77 10.29; H206 3.02 8.70 14.23; H207 6.20 8.72 14.23; H223 4.66 12.78 13.17; Al225 4.59 11.24 13.48; C226 4.47 10.85 15.39; H227 3.52 11.22 15.77; H228 4.57 9.81 15.69; H229 5.25 11.43 15.91"}, "notes_on_the_results": {"doubts": ["One of the potential's lowest adsorbed complexes reacted as DFT relaxed it, by this step or another, so there may be a way with no barrier, or a deeper well before the saddle."]}, "run_times": ["relaxations with the learned potential PET-MAD and D3(BJ) (224 atoms): 48 s on 8 vCPUs (AMD EPYC).", "search for the step's paths with the learned potential PET-MAD and D3(BJ), 2 runs (229 atoms): 4,064 to 11,093 s each on 16 vCPUs (AMD EPYC).", "r²SCAN+rVV10 relaxation in our DFT code, with the learned potential PET-MAD choosing the steps, 12 runs (224 to 229 atoms): 80 to 638 s each on 16 vCPUs (AMD EPYC, Intel Xeon).", "r²SCAN+rVV10 single point in our DFT code, with a search for lower electronic states, 15 runs (224 to 229 atoms): 137 to 623 s each on 16 vCPUs (AMD EPYC, Intel Xeon, Intel Xeon 6975P-C).", "r²SCAN+rVV10 relaxation of a molecule in our DFT code, with the learned potential PET-MAD choosing the steps (5 atoms): 15 s on 8 vCPUs (AMD EPYC).", "r²SCAN+rVV10 single point of a molecule in our DFT code, with a search for lower electronic states (5 atoms): 24 s on 8 vCPUs (AMD EPYC).", "r²SCAN+rVV10 search for saddles and their ends in our DFT code, with the learned potential PET-MAD choosing the steps, 2 runs (229 atoms): 3,084 to 43,625 s each on 16 vCPUs (AMD EPYC, Intel Xeon).", "search for the lowest product with the learned potential PET-MAD and D3(BJ) (229 atoms): 1,295 s on 16 vCPUs (AMD EPYC).", "rev-vdW-DF2 single point of a molecule in our DFT code, with a search for lower electronic states (5 atoms): 20 s on 8 vCPUs (Intel Xeon).", "RPBE single point of a molecule in our DFT code, with a search for lower electronic states (5 atoms): 14 s on 8 vCPUs (Intel Xeon).", "HSE06-D3(BJ) single point of a molecule in our DFT code, with a search for lower electronic states (5 atoms): 15 s on 8 vCPUs (Intel Xeon).", "ωB97M-V single point of a molecule in our DFT code, with a search for lower electronic states (5 atoms): 54 s on 8 vCPUs (Intel Xeon).", "rev-vdW-DF2 single point in our DFT code, with a search for lower electronic states, 4 runs (224 to 229 atoms): 91 to 203 s each on 16 vCPUs (AMD EPYC, Intel Xeon, Intel Xeon 6975P-C).", "RPBE single point in our DFT code, with a search for lower electronic states, 4 runs (224 to 229 atoms): 113 to 210 s each on 16 vCPUs (AMD EPYC, Intel Xeon).", "HSE06-D3(BJ) single point in our DFT code, with a search for lower electronic states (224 atoms): 23 s on one H200.", "ωB97M-V single point in our DFT code, with a search for lower electronic states (224 atoms): 84 s on one H200.", "HSE06-D3(BJ) single point in our DFT code, with a search for lower electronic states, 3 runs (229 atoms): 28 to 31 s each on one H100.", "a run of our DFT code that needed more memory (229 atoms): 1,188 s on 16 vCPUs (AMD EPYC).", "ωB97M-V single point in our DFT code, with a search for lower electronic states, 3 runs (229 atoms): 99 to 108 s each on one H100.", "r²SCAN+rVV10 force constants by finite differences in our DFT code, 6 runs (224 to 229 atoms): 567 to 2,406 s each on 16 vCPUs (AMD EPYC, AMD EPYC 9755, Intel Xeon, Intel Xeon 6975P-C).", "r²SCAN+rVV10 force constants by finite differences in our DFT code (5 atoms): 87 s on 8 vCPUs (Intel Xeon).", "rev-vdW-DF2 single points on 3 structures in our DFT code, with a search for lower electronic states (229 atoms): 1,451 s on 16 vCPUs (Intel Xeon).", "RPBE single points on 3 structures in our DFT code, with a search for lower electronic states (229 atoms): 711 s on 16 vCPUs (AMD EPYC 9755).", "HSE06-D3(BJ) single points on 3 structures in our DFT code, with a search for lower electronic states (229 atoms): 85 s on one H100.", "ωB97M-V single points on 3 structures in our DFT code, with a search for lower electronic states (229 atoms): 298 s on one H100.", "single points of a molecule or a capped cluster in HSE06-D3(BJ), ωB97M-V, r²SCAN+rVV10, in a triple-zeta basis, in our DFT code, 5 runs (5 to 32 atoms): 5 to 76 s each on 8 vCPUs (AMD EPYC).", "CCSD(T) of a molecule or a capped cluster in a triple-zeta basis, with MP2 in a quadruple-zeta one, in our DFT code (27 atoms): 368 s on 16 vCPUs (AMD EPYC 9755).", "CCSD(T) of a molecule or a capped cluster in a triple-zeta basis, with MP2 in a quadruple-zeta one, in our DFT code (5 atoms): 6 s on 8 vCPUs (AMD EPYC).", "CCSD(T) of a molecule or a capped cluster in a triple-zeta basis, with MP2 in a quadruple-zeta one, in our DFT code, 3 runs (32 atoms): 275 to 582 s each on 32 vCPUs (AMD EPYC, AMD EPYC 9755)."]}